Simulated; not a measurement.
{"formula": "CrPTeS3", "space_group": "C2/m", "property": "Bader charges", "method": {"name": "r²SCAN+rVV10, with Bader's analysis of the density", "program": "our DFT code", "known_error": "In our tests on over 100 crystals, our DFT code's and VASP's mean charges of an element differed by 0.01 e in the median, and by about 0.3 e at most, in perchlorates, where our DFT code's match a calculation with all the electrons."}, "notes": ["Sites are numbered by element in the order of the structure's list, and are given only where an element's atoms differ by 0.05 e or more.", "A Bader charge is not an oxidation state: in a salt it's usually smaller, and in an alloy it also counts how the atoms share the space.", "Our own script averages the atoms' charges, and gives any maximum of the density on a bond between two like atoms of a non-metal or metalloid to those atoms.", "The values leave out spin–orbit coupling.", "The remaining notes are on the crystal's structure and ground state.", "Without a U, the gap in r²SCAN+rVV10 of a compound with moments on an open d shell can be several times too narrow.", "r²SCAN+rVV10 can choose the wrong magnetic order, or give one to a crystal that really has none."], "structure": {"cell": {"a": 11.77, "b": 7.607, "c": 6.243, "beta": 90.88}, "sites": [["Cr", "4g", 0, 0.2287, 0], ["P", "4i", 0.1939, 0, 0.1565], ["Te", "4i", 0.4033, 0, 0.222], ["S", "4i", 0.1222, 0, 0.8485], ["S", "8j", 0.1356, 0.2253, 0.2884]], "relaxed_in": "r²SCAN+rVV10", "starting_structure": "a calculated one from the Open Quantum Materials Database"}, "values": {"mean_charges_e": {"Cr": 1.28, "P": 1.13, "Te": -0.15, "S": -0.75}, "charges_of_unlike_sites_e": {"S1": -0.71, "S2": -0.77}, "mean_basin_volumes_Å3": {"Cr": 10.5, "P": 12.6, "Te": 33.9, "S": 27.6}}, "ground_state": {"method": "r²SCAN+rVV10", "program": "our DFT code", "energy_above_hull_meV_per_atom": 70, "magnetic_order": "antiferromagnetic"}, "run_times": {"this_property": ["Our DFT code, r²SCAN+rVV10 single point with Bader charges (24 atoms, 108 k-points, spin-polarised): 1.8 min on 16 vCPUs (AMD EPYC)."]}}